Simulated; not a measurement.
{"film": "amorphous In–Zn oxide (In:Zn = 1:5)", "defect": "one F in place of an O", "series": "F atoms in place of O in amorphous In–Zn oxide (In:Zn = 1:5), from site to site", "method": "Plane-wave PAW DFT in our DFT code, at the one k-point (¼, ¼, ¼) and at the film's own fixed lattice. r²SCAN found the structures, with the middle of a smooth cutoff at 330 eV in the searches and then at 540 eV. HSE06, DD-PBE0 and HISS are single points at those structures, at 510 eV. DD-PBE0 has 1/ε∞ = 0.253 of exact exchange, by the film's calculated ε∞, and HISS is a double range-separated hybrid. An even number of electrons was relaxed without spin, and then tested for a lower magnetic state in r²SCAN, but not in the hybrids. \"HSE06, relaxed\" is no single point, but has each structure converged again in HSE06. At each charge DFT relaxed starting structures about the site. Where a first round of those gave a form of the wanted sort, with an even number of electrons, a learned potential proposed more. The lowest form of that sort was taken, which needn't be the lowest in the cell. Where hops were searched, it then settled, step by step, into any lower minimum that it reaches with its charge kept, either over less than 0.2 eV or, if that minimum is no hop away, by a way no higher than its lowest hop. The film wasn't annealed about it. At +1 it's the ion F⁻ at the chosen O's site, or within 2.5 Å of it. At −1, r²SCAN searched for a form that traps two further electrons on metals, of which one lies within 4.2 Å of that site or of the ion. Where there is none, or the level (+1/−1) lies over the conduction edge, it's a shallow donor as far as this search shows, and any such trap is at most metastable. Its starts had the ion at or beside its site, so that form and level are for an ion that has had no time to diffuse away. Parting into a neutral vacancy and a distant ion is often lower, and is estimated apart, where both were calculated. That adds the vacancy's formation energy to that of the added ion that is its cell's lowest in r²SCAN, with no interaction or barrier. Charge 0 wasn't searched, since all three traps of one electron that we tested gave it to the band in a larger cell. A formation energy has the Fermi level at the same method's conduction edge, counts F from ½F₂ and O from ½O₂ at rest, and has Kumagai and Oba's correction for a charge's images. A level (q/q′) is the Fermi level at which those charges' lowest forms tie. Unless they say otherwise, levels are counted from the same method's conduction edge in the perfect cell, with its atoms at rest, so a positive one is in the band. The valence edge is that cell's highest filled level, and a level under it means that the holes would rather be in the band. Two charges' forms may lie at different places, and what is calculated from both then includes the energy of that move. The edges are from a 2×2×2 mesh through Γ. Electrons that spread over more than a quarter of the atoms are the band's, and give no value. Atoms' charges and spins, lengths and harmonic wavenumbers are r²SCAN's, the last with all but the defect's own atoms held. A free energy adds the ideal gases, those atoms' modes and an O₂'s spin states, less the chosen O's three modes for each O of the film that those atoms include or replace, and no other change in the film's vibrations or edges. To see whether the glass itself had relaxed, each of r²SCAN's forms was undone and relaxed, which can miss a gain. A form one hop away wasn't, and may include one. It's the end of a hop that was recorded, and others may end lower. In, Ga and Zn count as bonded to O, F or N within 2.65, 2.35 and 2.5 Å, and to Cl within 0.35 more. Two anions are bonded within 2.1 Å, or 2.3 with Cl. A metal's count of O leaves out an added O₂. Its bond to O is broken or made if it passes that length by 0.15 Å on both sides. Coordinates are in Å from the middle of the defect's anions, or from the O that has most of a lone hole, as are a form's distances to the chosen site and to other forms. The film's change leaves out any atom that is added or taken out, with its bonds.", "film's_making": "The film is modelled by 6 cubic, periodic and stoichiometric cells of 150 atoms, with no surface and no hydrogen of their own. A learned potential cooled each from a melt, at 30 K/ps from 1,900 to 700 K, at no pressure. Most compositions were cooled more slowly, but those like this one then tend to crystallise. 2 more of this film's cells were dropped for beginning to crystallise. r²SCAN relaxed the cells to zero pressure, though a cube keeps a shear stress of about 1 GPa, and aged them: it put a vacancy (neutral, and +2) or a proton at each O, or a hydride beside each metal atom, relaxed, undid that and relaxed again, and kept any form that was over 0.04 eV lower with no O–O or metal–metal bond. A wider search can still find lower ones. A sputtered or ALD film isn't made so, and its structure may differ.", "known_errors": "At 30 sites of ten such defects in three compositions, r²SCAN's search was repeated with up to twice the starts and other random shakes. Of their 55 forms, 51 kept their energy within 0.05 eV. The other four differed by 0.3 to 0.5 eV (20 to 35% of r²SCAN's mean gap), two each way, so a search can miss a lower form. The two that fell were among the five traps beside F or Cl, so the level (+1/−1) may well be too high, there by 0.15 eV. In cells four times as large, relaxed again in r²SCAN at the lower cutoff and with no new search, 55 formation energies moved by 0.13 eV, and 39 levels by 0.12 (root mean squares; both about 9% of that gap). Those of charged added O, of two holes and of two trapped electrons moved by up to 0.5. At the same structures, 16 r²SCAN levels differed in VASP by 0.04 eV, and 47 formation energies by 0.08 (root mean squares; 3 and 6% of that gap). From each method's conduction edge, 27 two-electron levels of added O, and of N, F or Cl in an O's place, lay on average 0.60 eV higher in r²SCAN than in the RPA with G₀W₀'s edge, and 0.42 higher in HSE06 (20 and 14% of G₀W₀'s gap). DD-PBE0's and HISS's differed from the RPA's by 2 and 4% of it (root mean squares).", "lab_check": "No energy or level of this defect in an amorphous film was compared with a measurement, so those and their trends with composition are unchecked. In crystals, the enthalpies of making ZnF₂ and GaF₃ from their metals' oxides and F₂, with O₂ given off, were compared with measured ones, at 298 K and with r²SCAN's harmonic modes. HSE06's were 2.5% off (0.05 eV for each F; a root mean square), within our bar of 0.2 eV, r²SCAN's and DD-PBE0's 3%, and HISS's 6%. In crystalline In₂O₃ and ZnO, r²SCAN's search found no form that traps further electrons. That agrees with measured films of In₂O₃ and (Mg,Zn)O, in which F is a shallow donor, though most of their F gives no carrier. HSE06's gap of amorphous InGaZnO₄ is 21% under measured ones, and DD-PBE0's and HISS's are 8 to 9% over.", "cell": {"atoms": "In12 Zn60 O78", "side_Å": 12.24, "film's_density_g/cm³": 5.92}, "site": "cell 2, site 94 (Zn4), an O that was chosen at random, apart from its cell's others", "that_O_in_the_perfect_film": {"its_metals_(and_how_many_O_each_has)": "Zn at 1.93 Å (4 O), Zn at 1.99 Å (4 O), Zn at 2.04 Å (4 O), Zn at 2.07 Å (5 O)", "Bader_charge_e": -1.29, "electron's_potential_energy_over_the_mean_at_O_eV": 0.25, "atoms_within_3.5_Å_of_it_xyz": "O 0.00 0.00 0.00; Zn 1.32 0.10 -1.40; Zn -0.98 -1.73 -0.01; Zn 0.77 -0.68 1.76; Zn -1.09 1.74 -0.27; O -0.93 -1.61 2.00; O 0.01 2.65 1.22; O 2.24 1.77 -0.83; O -2.72 1.06 0.84; O 2.17 -1.72 -1.54; O 0.51 -0.45 -3.12; Zn -2.30 -0.25 2.23; O 0.19 -3.21 -0.46; O -1.24 2.06 -2.25; O 1.62 0.83 2.82; In 2.11 2.31 1.26; O -2.80 -1.82 -0.57; O 2.37 -1.78 1.71; Zn -0.25 1.80 2.97"}, "cell's_gap_eV": {"r²SCAN": 0.86, "HSE06": 1.95, "DD-PBE0": 2.67, "HISS": 2.81, "HSE06, relaxed": 1.99}, "calculated_static_permittivity_in_the_correction": 12.1, "charges": [{"charge": "+1", "starting_structures": "26", "it_is": "a fluoride ion", "its_anions": [{"atom": "F", "its_metals_(and_how_many_O_each_has)": "Zn at 2.02 Å (3 O), Zn at 2.02 Å (3 O), Zn at 2.14 Å (4 O)", "Bader_charge_e": -0.8}], "from_the_chosen_site_Å": 0.65, "film's_change": {"furthest_move": "O by 1.14 Å", "move_over_0.5_Å": "6 O and 4 Zn", "bonds_broken": "2 In–O and 4 Zn–O", "bonds_made": "1 In–O and 3 Zn–O"}, "atoms_within_3.5_Å_xyz": "F 0.00 0.00 0.00; Zn -0.66 -1.76 0.74; Zn 1.84 -0.04 -0.83; Zn -0.84 1.96 0.13; O -2.31 1.15 1.38; O 1.22 0.21 -2.67; O -0.26 -1.36 2.63; O -0.97 2.21 -1.82; O -2.54 -1.71 0.27; O 0.35 2.55 1.69; O 2.59 1.72 -0.30; O 0.52 -3.18 0.30; O 2.38 -1.92 -1.18; Zn -1.79 -0.12 2.77; O 2.80 -1.01 1.41; In -0.67 0.59 -3.26; Zn 1.63 -0.91 2.91", "its_own_atoms'_wavenumbers_cm⁻¹": [362, 302, 143], "formation_energy_eV": {"r²SCAN": -1.98, "HSE06": -1.93, "DD-PBE0": -1.63, "HISS": -1.85, "HSE06, relaxed": -1.91}, "of_which_the_images'_correction_in_r²SCAN_eV": 0.03, "to_add_for_a_free_energy_eV": {"against": "1 bar of F₂ and 0.2 bar of O₂"}}, {"charge": "−1", "starting_structures": "38, of which 28 shared their charge with a band, or had no bond to hold it", "it_is": "a fluoride ion, with two electrons trapped near it", "its_anions": [{"atom": "F", "its_metals_(and_how_many_O_each_has)": "Zn at 2.01 Å (3 O), Zn at 2.06 Å (3 O), Zn at 2.20 Å (4 O)", "Bader_charge_e": -0.81}], "trapped_electrons": {"of_the_highest_filled_level": "Zn with 2 O has 23% (and gains 0.67 e)"}, "from_the_chosen_site_Å": 0.36, "film's_change": {"furthest_move": "O by 1.35 Å", "move_over_0.5_Å": "1 O", "bonds_broken": "1 Zn–O", "bonds_made": "1 In–O"}, "atoms_within_3.5_Å_xyz": "F 0.00 0.00 0.00; Zn 1.58 0.15 -1.24; Zn -0.87 -1.81 0.45; Zn -1.05 1.93 -0.04; Zn 0.93 -0.86 2.53; O -2.51 1.06 1.16; O 0.21 2.57 1.45; O 0.68 -0.44 -2.86; O 2.39 1.76 -0.55; O -1.08 2.08 -2.01; O 2.32 -1.68 -1.23; O -2.56 -1.72 -0.47; O 0.36 -3.18 -0.13; Zn -2.18 -0.35 2.57", "its_own_atoms'_wavenumbers_cm⁻¹": [346, 263, 125], "trapped_electrons'_Kohn–Sham_level_from_the_conduction_edge_eV": {"r²SCAN": 0.37, "HSE06": 0.04, "DD-PBE0": -0.58, "HISS": -0.18, "HSE06, relaxed": -0.12}, "formation_energy_eV": {"r²SCAN": 1.01, "HSE06": 0.99, "DD-PBE0": 0.71, "HISS": 1.05, "HSE06, relaxed": 0.95}, "of_which_the_images'_correction_in_r²SCAN_eV": 0.07, "to_add_for_a_free_energy_eV": {"against": "1 bar of F₂ and 0.2 bar of O₂", "100 °C": -0.08}}], "between_the_charges'_forms_in_r²SCAN_Å": {"+1 and −1": 0.3}, "levels_from_the_conduction_edge_eV": {"(+1/−1)": {"r²SCAN": 1.5, "HSE06": 1.46, "DD-PBE0": 1.17, "HISS": 1.45, "HSE06, relaxed": 1.43}}, "stablest_of_these_charges_at_the_conduction_edge,_before_any_hop": {"r²SCAN": "+1", "HSE06": "+1", "DD-PBE0": "+1", "HISS": "+1", "HSE06, relaxed": "+1"}, "those_methods_agree_on_it": true, "formation_energy_of_this_site's_bare_vacancy,_before_any_settling_elsewhere,_by_charge_eV": {"+2": {"r²SCAN": 2.49, "HSE06": 2.66, "DD-PBE0": 3.31, "HISS": 3.6, "HSE06, relaxed": 2.69}, "0": {"r²SCAN": 3.73, "HSE06": 3.54, "DD-PBE0": 3.56, "HISS": 4.0, "HSE06, relaxed": 3.53}}, "energy_of_filling_it_from_½F₂,_with_electrons_at_the_conduction_edge_eV": {"from charge 0 to +1": {"r²SCAN": -5.7, "HSE06": -5.47, "DD-PBE0": -5.19, "HISS": -5.85, "HSE06, relaxed": -5.44}, "from charge +2 to +1": {"r²SCAN": -4.47, "HSE06": -4.59, "DD-PBE0": -4.93, "HISS": -5.45, "HSE06, relaxed": -4.6}}, "if_it_parts_into_that_vacancy_and_a_distant_ion": {"added_ions_compared_in_this_cell": 2, "formation_energy_of_the_lowest_at_−1_eV": {"r²SCAN": -2.65, "HSE06": -2.59, "DD-PBE0": -2.92, "HISS": -3.12, "HSE06, relaxed": -2.6}, "its_sum_with_the_neutral_vacancy's_eV": {"r²SCAN": 1.08, "HSE06": 0.95, "DD-PBE0": 0.64, "HISS": 0.88, "HSE06, relaxed": 0.93}, "that_sum_over_the_searched_form_at_−1_eV": {"r²SCAN": 0.07, "HSE06": -0.04, "DD-PBE0": -0.07, "HISS": -0.17, "HSE06, relaxed": -0.02}, "level_(+1/−1)_with_that_sum,_from_the_conduction_edge_eV": {"r²SCAN": 1.53, "HSE06": 1.44, "DD-PBE0": 1.14, "HISS": 1.36, "HSE06, relaxed": 1.42}}, "repeats": [{"method": "r²SCAN in VASP 6.6.1, with its usual PAW potentials (In_d, Ga_d, Zn, O and F), at 600 eV and at the same k-point and structures. Where a filled level lies within 0.5 eV of the conduction edge, the lower of a singlet and a triplet is taken. A charged cell's PBEsol start warns of BRMIX, as it begins from neutral atoms. The gases, the alignment, the gap and the edge are VASP's own, the last two from a run at Γ alone.", "cell's_gap_eV": 0.83, "formation_energy_by_charge_eV": {"+1": -1.83, "−1": 1.03}, "level_(+1/−1)_from_the_conduction_edge_eV": 1.43}], "notes": ["At charge +1, this is the form into which it settled while its hops were searched, 0.37 eV under the first search's lowest in r²SCAN. ", "At charge −1, in r²SCAN, HSE06, HISS and relaxed HSE06, the highest filled level lies over the conduction edge or within 0.3 eV of it, so in a larger cell the band may take its electrons.", "In r²SCAN, HSE06, DD-PBE0, HISS and relaxed HSE06 it's a shallow donor here, unless the ion can leave its site behind, and this form at −1 is at most metastable."], "note_on_the_runs": "A run of rough relaxations has up to four, with the time of all and the steps of the longest.", "run_times": ["rough r²SCAN relaxations of a search, in our DFT code, 30 runs (150 atoms): 48 to 1,496 s each on 4 vCPUs (AMD EPYC, AMD EPYC 9755, Intel Xeon).", "relaxations with a learned potential, and not DFT (150 atoms): 4 s on one shared H100.", "r²SCAN relaxation and single point, in our DFT code, 5 runs (150 atoms): 180 to 395 s each on 8 vCPUs (AMD EPYC, AMD EPYC 9755, Intel Xeon).", "single points in HSE06, DD-PBE0, HISS, with the search for lower states, in our DFT code, 4 runs (150 atoms): 37 to 47 s each on one H100.", "HSE06 relaxation and single point, in our DFT code, 4 runs (150 atoms): 20 to 26 s each on one H100.", "r²SCAN force constants by finite differences, in our DFT code, 4 runs (150 atoms): 142 to 431 s each on 8 vCPUs (AMD EPYC, AMD EPYC 9755, Intel Xeon).", "the molecule F₂ in each method, with its modes, in our DFT code (2 atoms): 143 s on 8 vCPUs (AMD EPYC).", "the molecule O₂ in each method, in our DFT code (2 atoms): 44 s on one H200.", "single points in r²SCAN, HSE06, DD-PBE0, HISS, with the search for lower states, in our DFT code (150 atoms): 101 s on one H100.", "single points in HSE06, with the search for lower states, in our DFT code (150 atoms): 36 s on one H100."]}